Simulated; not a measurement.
{"formula": "Ba3SnTa2O9", "space_group": "P-3m1", "property": "effective masses", "method": {"name": "r²SCAN without spin–orbit coupling or phonons, as the bare bands' conductivity masses, averaged over each edge's carriers at 300 K", "program": "The DFT code and BoltzTraP2 26.3.1", "known_error": "In our tests against HSE06 with spin–orbit coupling, r²SCAN's mean masses were 8% off for the electrons of 12 semiconductors and 13% off for the holes of nine, which were mostly too light."}, "notes": ["A carrier's mass is the harmonic mean over directions.", "The distance to the next band is the least at one k-point, among the states within 0.1 eV of the edge.", "Spin–orbit coupling on its heavy atoms can change the masses markedly.", "The remaining notes are on the crystal's structure and ground state.", "The gap in r²SCAN is typically 20 to 30% too narrow, by our tests."], "values": {"electron_mass_mₑ": 2.4, "electron_masses_by_direction_mₑ": {"in the ab plane": 1.9, "along c": 4.7}, "electron_density_of_states_mass_mₑ": 5.7, "effective_density_of_conduction_states_at_300_K_per_cm3": 3.4e+20, "conduction_bottom_at": "A", "distance_to_the_next_conduction_band_eV": 0.0, "hole_mass_mₑ": 0.6, "hole_masses_by_direction_mₑ": {"in the ab plane": 0.61, "along c": 0.57}, "hole_density_of_states_mass_mₑ": 0.56, "effective_density_of_valence_states_at_300_K_per_cm3": 1.1e+19, "valence_top_at": "A", "distance_to_the_next_valence_band_eV": 2.31}, "structure": {"cell": {"a": 5.918, "c": 7.633}, "sites": [["Ba", "1a", 0, 0, 0], ["Ba", "2d", "1/3", "2/3", 0.3136], ["Sn", "1b", 0, 0, 0.5], ["Ta", "2d", "1/3", "2/3", 0.8376], ["O", "3e", 0.5, 0, 0], ["O", "6i", 0.1759, 0.8241, 0.704]], "relaxed_in": "r²SCAN", "starting_structure": "a calculated one from the Alexandria database"}, "ground_state": {"method": "r²SCAN", "program": "dft", "energy_above_hull_meV_per_atom": 119, "magnetic_order": "none"}, "run_times": {"this_property": ["r²SCAN single point with band energies (15 atoms, 48 k-points, bands at 38 k-points): 12 s on 4 vCPUs (AMD EPYC).", "r²SCAN single point with band energies, 4 runs (15 atoms, 48 k-points): from 11 s (bands at 257 k-points) to 18 s (bands at 320 k-points) on 16 vCPUs (AMD EPYC), summing to 52 s.", "BoltzTraP2, band interpolation and Boltzmann transport (15 atoms, 4 bands, 486 irreducible k-points): 4 s on 4 vCPUs (AMD EPYC).", "Together these used 15 vCPU-minutes."]}}